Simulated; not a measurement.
{"formula": "KHg2PdF8", "space_group": "P-1", "property": "effective masses", "method": {"name": "r²SCAN without spin–orbit coupling or phonons, as the bare bands' conductivity masses, averaged over each edge's carriers at 300 K", "program": "The DFT code and BoltzTraP2 26.3.1"}, "notes": ["A carrier's mass is the harmonic mean over directions.", "The distance to the next band is the least at one k-point, among the states within 0.1 eV of the edge.", "Spin–orbit coupling on its heavy atoms can change the masses markedly.", "The moments are held in their order, which a real crystal may have lost at 300 K. Another order, even of nearly the same energy, can halve or double a heavy mass.", "Values are capped at 50 mₑ. A heavier mass is only rough, and the interpolation's noise can make it far too light.", "The remaining notes are on the crystal's structure and ground state.", "r²SCAN can choose the wrong magnetic order, or give one to a crystal that really has none."], "caution": "Some of these results are doubtful; see the notes after them.", "structure": {"cell": {"a": 4.594, "b": 5.461, "c": 7.455, "alpha": 95.16, "beta": 89.78, "gamma": 93.83}, "sites": [["K", "1a", 0, 0, 0], ["Hg", "2i", 0.4715, 0.4869, 0.7423], ["Pd", "1b", 0, 0, 0.5], ["F", "2i", 0.0725, 0.7611, 0.2917], ["F", "2i", 0.069, 0.7671, 0.6774], ["F", "2i", 0.4156, 0.2357, 0.5165], ["F", "2i", 0.4977, 0.2622, 0.0352]], "relaxed_in": "r²SCAN", "starting_structure": "a calculated one from the Alexandria database"}, "values": {"electron_mass_mₑ": 26, "electron_masses_by_direction_mₑ": {"at 21° from [111]": 14, "at 9° from [1−10]": 37, "at 13° from [11−1]": "over 50"}, "electron_density_of_states_mass_mₑ": 10, "effective_density_of_conduction_states_at_300_K_per_cm3": 8.1e+20, "distance_to_the_next_conduction_band_of_its_spin_eV": 0.09, "hole_mass_mₑ": "over 50", "hole_masses_by_direction_mₑ": {"at 19° from [110]": 45, "at 14° from [1−10]": "over 50", "at 11° from the normal to the ab plane": "over 50"}, "hole_density_of_states_mass_mₑ": 21, "effective_density_of_valence_states_at_300_K_per_cm3": 2.3e+21, "distance_to_the_next_valence_band_of_its_spin_eV": 0.38}, "ground_state": {"method": "r²SCAN", "program": "dft", "energy_above_hull_meV_per_atom": 59, "magnetic_order": "antiferromagnetic"}, "notes_on_the_results": {"notes": ["Electrons: 13.6 mₑ at 21° from [111], 37.4 at 9° from [1−10] and 63 at 13° from [11−1], with a harmonic mean of 25.8. Their density-of-states mass, with all bands and valleys, is 10.1 mₑ. At the edge's own wavevector, the next band of its spin lies 0.17 eV higher. Among the states within 0.1 eV of the edge, that vertical distance falls to about 0.09 eV.", "Holes: 44.8 mₑ at 19° from [110], 67 at 14° from [1−10] and 130 at 11° from the normal to the ab plane, with a harmonic mean of 66. Their density-of-states mass, with all bands and valleys, is 20.5 mₑ. At the edge's own wavevector, the next band of its spin lies 0.42 eV lower. Among the states within 0.1 eV of the edge, that vertical distance falls to about 0.38 eV.", "The gap of these bands, 1.65 eV, is well under HSE06's, 3.28, so their edges may be other states than the real ones, or have other shapes.", "The magnetic cell is twice as large as the crystal's primitive cell. That folds the bands, so the next band can be the same one, brought from another wavevector.", "The remaining notes are on the crystal's structure and ground state.", "Without a U, the gap in r²SCAN of a compound with moments on an open d shell can be several times too narrow."], "on_the_method": {"known_error": "We have no test on magnets or on bands as narrow as its electrons' and holes', whose masses depend strongly on the functional, and whose real carriers often hop as small polarons."}}, "run_times": {"this_property": ["r²SCAN single point with band energies, 5 runs (24 atoms, 120 k-points, spin-polarised): from 14 s (bands at 1 k-point) to 1.8 min (bands at 320 k-points) on 16 vCPUs, summing to 4.7 min.", "BoltzTraP2, band interpolation and Boltzmann transport (24 atoms, 8 bands, 151 irreducible k-points): 4 s on 4 vCPUs (AMD EPYC).", "Together these used 75 vCPU-minutes."]}}